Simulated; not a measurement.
{"formula": "NbBO4", "space_group": "I4_1/amd", "property": "spin–orbit splittings at the band edges", "method": {"name": "r²SCAN with spin–orbit coupling", "program": "dft", "known_error": "In our tests on 11 semiconductors with no atom heavier than tellurium, r²SCAN's split-off energies were typically 5% under the measured ones (in Carrier and Wei, arXiv:cond-mat/0403409), while its gaps are usually too narrow, and its spin splittings have had only one test against measurement (Sakano et al., arXiv:1205.3005)."}, "notes": ["The bands, and so the gap, were made self-consistent with spin–orbit coupling, with no atom moved.", "The crystal has an inversion, which with time reversal keeps every level twofold, so no band's spins are split.", "Coordinates of k are in the reciprocal axes of the conventional cell.", "The remaining notes are on the crystal's structure and ground state.", "In a wide-gap oxide of Ti, V, Nb, Ta, Mo or W, the gap in r²SCAN is typically 0 to 15% below the measured edge of absorption, by our tests."], "values": {"r²SCAN_gap_without_the_coupling_eV": 3.11, "r²SCAN_gap_with_the_coupling_eV": 3.11, "valence_top_at": "near k = (0, 0, 0.2)", "conduction_bottom_at": "near k = (0.1, 0.1, 0)", "valence_spin_splitting_meV": 0, "valence_spin_splitting_coefficient_α_eV_Å": 0, "conduction_spin_splitting_meV": 0, "conduction_spin_splitting_coefficient_α_eV_Å": 0}, "structure": {"origin_choice": 2, "cell": {"a": 6.238, "c": 5.474}, "sites": [["Nb", "4a", 0, 0.75, 0.125], ["B", "4b", 0, 0.25, 0.375], ["O", "16h", 0, 0.0719, 0.2]], "relaxed_in": "r²SCAN", "starting_structure": "a measured one from the Crystallography Open Database"}, "ground_state": {"method": "r²SCAN", "program": "dft", "energy_above_hull_meV_per_atom": 0, "magnetic_order": "none"}, "notes_on_the_results": {"notes": ["Without the coupling, neither edge is a threefold level that lies clear of the other bands, so no split-off energy is given."]}, "run_times": {"this_property": ["r²SCAN+SOC single point with band energies (12 atoms, 5×5×5 k-mesh, with a search for the band edges): 26 s on 16 vCPUs (AMD EPYC)."]}}